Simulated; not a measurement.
{"fragment": "H", "formula": "H", "covered_by": "H*, 16 in the cell, or 10.2 a nm²", "face": "Rh(111)", "about": "Part of a network of reactions for the thermal atomic layer deposition of Rh on itself. The slab was cut from the crystal at rev-vdW-DF2's lattice (a = 3.811 Å), and is 6.6 Å thick, with its lowest 50% of atoms held. In rev-vdW-DF2's tests of this slab with Cl, CO and an adatom, a finer k-mesh than the energies' moved an energy of adsorption by up to 0.01 eV (0.6%), a wider cell (where the site was the same) by 0.04 eV (2.1%), and more held layers by 0.06 eV (3.0%), where the percentages are of those energies' mean size. The clean slab has no moment in rev-vdW-DF2, but r²SCAN+rVV10 has a magnetic state that is 3 meV an atom lower, which isn't used.", "method": "Plane-wave PAW DFT in our DFT code. rev-vdW-DF2 made the structures and vibrations, from starts that learned potentials proposed, and r²SCAN+rVV10, optB88-vdW and RPBE are single points on those structures. optB88-vdW is close kin to rev-vdW-DF2, so their agreement shows little. RPBE has no dispersion, so it binds large fragments too weakly, to the slab and to each other. A star marks what is adsorbed. Energies are electronic, with no zero-point energy unless they say so. PET-MAD ran with D3 dispersion. The slab is Rh100, with its lowest 50 atoms held, in a cell of 1.57 nm² by 20 Å, with a dipole correction. Its k-mesh is 2×2 shifted for structures and 3×3 for energies, which are extrapolated from a Gaussian smearing of 0.2 eV. Each energy had a search for lower electronic states. rev-vdW-DF2's also tested for a magnet, and the other methods have spin only where it found one. In a bond or a structure the slab's atoms are marked (s) and the layer's (l), and z is from the slab's highest atom under the layer alone. Atoms count as bonded within 1.22 times the sum of their covalent radii plus 0.1 Å, and hollows of different stacking aren't told apart. Wavenumbers are with the slab held still, so by the reduced mass the stretch of a bond to one of its atoms is too low, by up to about half where that atom is much the lighter. The layer is held still too, so the stretch of a heavy atom's bond to one of its light atoms can be several times too low. The layer's copies are spectators, and whatever the equation names is added to them. Every structure has that same count, which stay whole on the slab but are arranged anew, and its energy is taken against the layer alone, as its own search arranged it, which needn't be the lowest way. What is added can squeeze the spectators into the rest of a small cell, which can cost more than on a wide face at this coverage. Only a metal atom that is added, bare or in a complex, may bond to spectators, and not if one of its ligands is their like. Any other bond to one counts as another species, and so as another step. Whether such a layer would form, or last at a process's temperature, isn't tested here.", "the_layer_alone_in_rev-vdW-DF2": {"copies_by_their_bonds": {"H to 3 Rh": 16}}, "known_errors": ["Against 9 binding energies of H, O and small molecules on Ru, Rh and Ir, derived from measurements, the mean absolute error was 0.33 eV (29% of the mean size) in rev-vdW-DF2, 0.49 (43%) in r²SCAN+rVV10, 0.33 (29%) in optB88-vdW and 0.29 (25%) in RPBE. In rev-vdW-DF2, all of them were too strong. RPBE's error is mostly that of NH₃ and two alkanes, which it binds too weakly or not at all. In rev-vdW-DF2, 7 differences between them of over 0.2 eV (0.61 on average) were 25% off, and 100% had the right sign. So rev-vdW-DF2 missed our pass mark (0.2 eV and 25%, with differences under 50% off and 85% right in sign). Trends between faces are barely tested. No measured case had a halogen, a precursor or a large ligand, or was on Mo or a compound.", "That check is of clean faces. Among spectators only two values were checked, water's binding among O on Ru and CO's barrier to burning among O on Rh (with 0.44 of a layer, against the measured 0.5), and the mean absolute error was 0.18 eV (20% of the mean size) in rev-vdW-DF2, 0.33 (37%) in r²SCAN+rVV10, 0.18 (21%) in optB88-vdW and 0.27 (30%) in RPBE. These are too few for a pass.", "A lower arrangement may exist. A fragment that is no step's reactant has seldom had such a start.", "Of 161 random states and tops on covered faces, a search twice as long from another seed found one lower by over 0.1 eV for 29 (18%), by 1.12 eV at most, and only a higher one for 25. It found one for 1 of the 2 that had none.", "In 14 random cases with no spin in the narrower cells, VASP's r²SCAN+rVV10 gave the saddles' heights over their two ends within 0.008 eV of this program's on average (1.0% of their mean size), and 0.04 eV at worst."], "search": "The learned potential PET-MAD relaxed 56 starts, and then 32 changes to the lowest. Another learned potential relaxed the lowest again. DFT relaxed 4 of the proposed structures.", "reaction": "0.5 H2(g) → H*", "its_energy_eV": {"covered": {"rev-vdW-DF2": -0.48, "r²SCAN+rVV10": -0.6, "optB88-vdW": -0.41, "RPBE": -0.33, "range": "0.27 eV, 59% of their mean size (0.19 eV without RPBE)", "signs": "agree"}, "clean": {"rev-vdW-DF2": -0.52, "r²SCAN+rVV10": -0.64, "optB88-vdW": -0.46, "RPBE": -0.37}}, "rise_from_the_clean_face_eV": {"rev-vdW-DF2": 0.04, "r²SCAN+rVV10": 0.04, "optB88-vdW": 0.05, "RPBE": 0.05, "range": "0.01 eV, of values near zero (0.01 eV without RPBE)", "signs": "agree"}, "in_rev-vdW-DF2": {"bonded": "H to 3 Rh", "bonded_on_the_clean_face": "H to 3 Rh", "bonds_to_the_slab_Å": {"H1–Rh(s)": [1.83, 1.85, 1.85]}, "bader_charge_e": -0.14, "work_function_eV": {"the_layer_alone": 5.46, "with_it": 5.46}, "wavenumbers_cm-1": "759 794 1142", "to_the_nearest_spectators_Å": ["H1–H(l) 2.70", "H1–H(l) 2.71", "H1–H(l) 2.71"], "structure_Å": "H1 0.00 0.00 0.96; Rh(s) -0.01 -1.55 0.00; Rh(s) -1.38 0.78 0.00; Rh(s) 1.37 0.76 -0.04; H(l) 1.35 -2.34 0.96; H(l) -1.38 2.34 0.97; H(l) 1.36 2.34 0.95"}, "notes": ["Some of the clean face's values are from a cell of another width."], "run_times": ["a search for a fragment's layers with the learned potential PET-MAD (137 atoms): 1,607 s on 16 vCPUs (AMD EPYC).", "anneals by molecular dynamics, and relaxations with a learned potential, and not DFT (116 atoms): 69 s on one shared H100.", "relaxations with a learned potential, and not DFT, 2 runs (116 to 117 atoms): 1 s each on one shared H100.", "rev-vdW-DF2 relaxation of a slab in our DFT code, 8 runs (116 to 117 atoms): 57 to 90 s each on 16 vCPUs (AMD EPYC).", "rev-vdW-DF2 single point on a slab in our DFT code, with a search for lower electronic states, 4 runs (116 to 117 atoms): 37 to 503 s each on 16 vCPUs (AMD EPYC).", "a search for a fragment's poses with the learned potential PET-MAD (101 atoms): 57 s on 16 vCPUs (AMD EPYC).", "a search for a fragment's poses among spectators with the learned potential PET-MAD (117 atoms): 155 s on 16 vCPUs (AMD EPYC).", "r²SCAN+rVV10 single point on a slab in our DFT code, with a search for lower electronic states, 2 runs (116 to 117 atoms): 285 to 287 s each on 16 vCPUs (AMD EPYC).", "optB88-vdW single point on a slab in our DFT code, with a search for lower electronic states, 2 runs (116 to 117 atoms): 65 to 68 s each on 16 vCPUs (AMD EPYC).", "RPBE single point on a slab in our DFT code, with a search for lower electronic states, 2 runs (116 to 117 atoms): 60 to 75 s each on 16 vCPUs (AMD EPYC).", "rev-vdW-DF2 force constants of an adsorbate by finite differences in our DFT code (117 atoms): 134 s on 16 vCPUs (AMD EPYC)."]}